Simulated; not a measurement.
{"formula": "Rb2FeGaSe4", "space_group": "Fddd", "property": "Bader charges", "method": {"name": "r²SCAN+rVV10, with Bader's analysis of the density", "program": "our DFT code", "known_error": "In our tests on over 100 crystals, our DFT code's and VASP's mean charges of an element differed by 0.01 e in the median, and by about 0.3 e at most, in perchlorates, where our DFT code's match a calculation with all the electrons."}, "notes": ["A Bader charge is not an oxidation state: in a salt it's usually smaller, and in an alloy it also counts how the atoms share the space.", "Our own script averages the atoms' charges, and gives any maximum of the density on a bond between two like atoms of a non-metal or metalloid to those atoms.", "The remaining notes are on the crystal's structure and ground state.", "Without a U, the gap in r²SCAN+rVV10 of a compound with moments on an open d shell can be several times too narrow.", "r²SCAN+rVV10 can choose the wrong magnetic order, or give one to a crystal that really has none."], "caution": "The crystal's structure or ground state is in some doubt; see the notes after the results.", "structure": {"origin_choice": 2, "cell": {"a": 5.93, "b": 13.592, "c": 24.113}, "sites": [["Rb", "16g", 0.125, 0.125, 0.3052], ["Fe", "8a", 0.125, 0.125, 0.125], ["Ga", "8b", 0.125, 0.125, 0.625], ["Se", "32h", 0.1238, 0.2761, 0.4303]], "relaxed_in": "r²SCAN+rVV10", "starting_structure": "a calculated one from the Alexandria database"}, "values": {"mean_charges_e": {"Rb": 0.83, "Fe": 1.03, "Ga": 1.05, "Se": -0.93}, "mean_basin_volumes_Å3": {"Rb": 29.6, "Fe": 13.1, "Ga": 14.0, "Se": 39.1}}, "ground_state": {"method": "r²SCAN+rVV10", "program": "our DFT code", "energy_above_hull_meV_per_atom": 68, "magnetic_order": "antiferromagnetic"}, "notes_on_the_results": {"notes": ["The remaining notes are on the crystal's structure and ground state.", "A non-collinear magnetic order, of which none was calculated, is likely to be lower.", "In its magnetic order, a distortion shifts atoms by up to 0.02 Å, which is averaged out in the structure that is given."]}, "run_times": {"this_property": ["Our DFT code, r²SCAN+rVV10 single point with Bader charges (32 atoms, 48 k-points, spin-polarised): 72 s on 16 vCPUs (AMD EPYC)."]}}